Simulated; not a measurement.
{"formula": "Ag2ZnSnTe4", "space_group": "I-4", "property": "surface energy and band edges", "of": {"face": "(1 1 2)", "terminations": ["Ag2ZnSn, with 3 Te at 0.88 Å beneath it as cut", "Te, with 3 Te at 0.14 Å beneath it as cut"]}, "method": {"name": "r²SCAN+rVV10 on a slab", "program": "dft"}, "notes": ["The cut breaks 2.9 Ag–Te (2.76 to 2.78 Å), 1.4 Sn–Te (2.78 Å) and 1.4 Zn–Te (2.63 Å) bonds per nm², for the two new faces together.", "The slab's two sides differ, so its energy and stress are their means, and any pair of numbers is in the order of the terminations.", "The slab is bare and stoichiometric. A learned potential (PET-OMat) chose its cut.", "The values leave out spin–orbit coupling.", "The remaining notes are on the crystal's structure and ground state.", "The ground state's two gaps alone don't show whether spin–orbit coupling has inverted the bands.", "r²SCAN+rVV10 puts Cu's and Ag's filled d levels too high, so such a compound's gap is typically 0.6 to 1.1 eV too narrow, and can close.", "With spin–orbit coupling a gap in r²SCAN+rVV10 is usually too narrow, unless the bands are inverted, so it needn't be nearer the real one than the gap without."], "caution": "Some of these results are doubtful; see the notes after them.", "structure": {"cell": {"a": 6.388, "c": 12.38}, "sites": [["Ag", "2a", 0, 0, 0], ["Ag", "2c", 0, 0.5, 0.25], ["Zn", "2b", 0, 0, 0.5], ["Sn", "2d", 0, 0.5, 0.75], ["Te", "8g", 0.241, 0.2419, 0.3806]], "relaxed_in": "r²SCAN+rVV10", "starting_structure": "a calculated one, made by putting other elements into a structure from the Materials Project or the Crystallography Open Database and relaxing it with the learned potential PET-OMat", "slab": {"atoms": 40, "thickness_A": 18.2, "surface_cell": {"a": 7.66, "b": 9.03, "gamma": 90.0}}}, "values": {"mean_surface_energy_J_per_m2": null, "ionisation_energy_eV": null, "electron_affinity_eV": null}, "ground_state": {"method": "r²SCAN+rVV10", "program": "dft", "energy_above_hull_meV_per_atom": 18, "magnetic_order": "none"}, "notes_on_the_results": {"notes": ["As cut, the slab seems to have an electric field inside, from a polar cut or from charge that passes between its sides, and it wasn't relaxed. Another termination of this face needn't have one. Such a field tilts a slab's levels, and makes its energy depend on its thickness. So its figures are unreliable, and none is given as a value."], "on_the_method": {"known_error": "None applies, since it gives no value."}}, "run_times": {"this_property": ["The learned potential PET-OMat, first guess at the structure, which DFT may not use (8 atoms): 8 s on 4 vCPUs (Intel Xeon).", "The learned potential PET-OMat, screening and relaxations of candidate slabs, 4 runs (at most 128 atoms): from 38 s (1 face) to 6.0 min (14 faces) on 16 vCPUs, summing to 9.6 min.", "r²SCAN+rVV10 single point, 33 runs: from 25 s (24 atoms, 9 k-points, cell with vacuum) to 7.6 min (80 atoms, 24 k-points, cell with vacuum) on 16 vCPUs, summing to 69 min.", "r²SCAN+rVV10 single point, 5 runs (8 atoms): from 32 s (128 k-points) to 5.0 min (891 k-points) on 4 vCPUs, summing to 7.6 min.", "r²SCAN+rVV10 relaxation in a fixed cell (24 atoms, 9 k-points, cell with vacuum, 10 steps): 4.3 min on 4 vCPUs (Intel Xeon 6975P-C).", "r²SCAN+rVV10 relaxation in a fixed cell, 4 runs (cell with vacuum): from 60 s (24 atoms, 25 k-points, 5 steps) to 2.5 min (40 atoms, 25 k-points, 5 steps) on 16 vCPUs (AMD EPYC), summing to 7.5 min.", "HSE06 single point with band energies (8 atoms, 75 k-points, bands at 1 k-point): 34 s on 16 vCPUs (AMD EPYC).", "HSE06 single point, 2 runs: 99 s (8 atoms, 75 k-points) and 17 min (24 atoms, 9 k-points, cell with vacuum) on 16 vCPUs (AMD EPYC).", "HSE06 single point (48 atoms, 4 k-points, cell with vacuum): 53 min on 32 vCPUs (AMD EPYC).", "r²SCAN+rVV10 single point with band energies (8 atoms, 75 k-points, bands at 1 k-point): 11 s on 4 vCPUs (AMD EPYC).", "r²SCAN+rVV10 single point with band energies (64 atoms, 16 k-points, bands at 14 k-points, cell with vacuum): 2.5 min on 16 vCPUs (AMD EPYC).", "Together these used 58 vCPU-hours.", "These runs were for 8 cuts of its faces together."]}}